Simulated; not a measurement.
{"formula": "MnScF7", "space_group": "P2_1", "property": "altermagnetism and spin splitting", "method": {"name": "r²SCAN+U (U = 1.7 eV on Mn)", "program": "dft", "known_error": "Its classing of a given order agreed with a second analysis for all 137 antiferromagnets in our tests, so it is as sure as the calculated order and structure."}, "notes": ["These values belong to the calculated collinear order, which may well not be the real one, and another order would have others.", "The remaining notes are on the crystal's structure and ground state.", "In our tests on five chlorides and bromides, the gap in r²SCAN with a U was up to 1.5 eV too narrow. We have tested no fluoride, whose gap may be several eV too narrow.", "r²SCAN+U can choose the wrong magnetic order, or give one to a crystal that really has none."], "caution": "Some of these results are doubtful; see the notes after them.", "structure": {"cell": {"a": 5.523, "b": 5.192, "c": 7.9, "beta": 107.87}, "sites": [["Mn", "2a", 0.1562, 0, 0.2721], ["Sc", "2a", 0.3765, 0.0069, 0.7981], ["F", "2a", 0.0812, 0.9878, 0.0411], ["F", "2a", 0.036, 0.214, 0.731], ["F", "2a", 0.1217, 0.6986, 0.7435], ["F", "2a", 0.2297, 0.001, 0.5146], ["F", "2a", 0.3514, 0.2863, 0.2848], ["F", "2a", 0.432, 0.7968, 0.2992], ["F", "2a", 0.4687, 0.2759, 0.9921]], "relaxed_in": "r²SCAN+U (U = 1.7 eV on Mn)", "starting_structure": "a guess, made by putting other elements into another crystal's structure, and relaxing or resizing it with learned potentials"}, "values": {"is_altermagnet": false, "largest_spin_moment_within_a_sphere_μB": 2.41, "best_other_order_less_best_altermagnet_meV_per_magnetic_atom": -0.2}, "ground_state": {"method": "r²SCAN+U", "program": "dft", "energy_above_hull_meV_per_atom": 0, "magnetic_order": "antiferromagnetic"}, "notes_on_the_results": {"notes": ["In the calculated order, spins are parallel out to 5.07 Å, and opposed in all of the Mn–Mn pairs at 5.15 Å and in none at 5.19 Å. The real crystal's pattern can be another.", "It isn't an altermagnet, since a translation takes one spin's atoms to the other's, which makes the two spins' bands the same at every k-point. Of the orders that were searched, the best altermagnet lies within 0.5 meV per Mn of it, which is too close to rank. That compares the best order of each sort on the structure and k-points of the search's rougher runs, and so leaves out what each gains by relaxing."]}}